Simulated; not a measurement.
{"formula": "TmBi2O4Br", "space_group": "P4/mmm", "property": "surface energy and band edges", "of": {"face": "(0 0 1)", "termination": "half a plane of Br, with Bi at 2.16 Å beneath it as cut"}, "method": {"name": "r²SCAN on a slab, with HSE06 for the band edges that are marked so", "program": "our DFT code", "known_error": "In our tests on ten faces, ionisation energies were on average 0.4 eV off in HSE06 and 0.8 in r²SCAN, and up to 1.1 and 1.7 too low (MgO), and seven faces' affinities 0.3 and 0.4 eV off on average, and up to 0.9 and 1.2; the surface energy is untested."}, "notes": ["The cut leaves half of one plane on each side, and a face that ends in a whole plane can have very different values.", "The cut breaks 27.0 Bi–Br (3.47 Å) bonds per nm², for the two new faces together.", "The band edges leave out the 4f levels of Tm, which may really lie in the gap and set the ionisation energy or the affinity.", "The slab is bare and stoichiometric. A learned potential (PET-OMat) chose its cut and starting positions, from which r²SCAN relaxed it, with its middle held. A reconstruction may have been missed.", "The remaining notes are on the crystal's structure and ground state.", "Tm is calculated as trivalent, with its 4f electrons held in the core, so their moment and levels are left out. Its PAW file is pslibrary's, regenerated with an added f projector that was set by agreement with VASP.", "Tm's empty 4f level may really lie below the conduction band, and narrow the gap.", "The gap in r²SCAN is typically 20 to 30% too narrow, by our tests.", "With spin–orbit coupling a gap in r²SCAN is usually too narrow, so it needn't be nearer the real one than the gap without.", "The ground state's values with spin–orbit coupling are our DFT code's without it, plus the changes that VASP finds in r²SCAN, since our DFT code can't add it with our PAW files that hold 4f electrons in the core."], "caution": "The crystal's structure or ground state is in some doubt; see the notes after the results.", "values": {"surface_energy_J_per_m2": 0.36, "ionisation_energy_eV": 6.96, "electron_affinity_eV": 5.08, "ionisation_energy_hse06_eV": 7.34, "electron_affinity_hse06_eV": 4.97, "gap_at_face_eV": 1.88, "tensile_surface_stress_averaged_over_directions_N_per_m": 0.4, "outer_atoms_move_out_from_slab_middle_A": {"Br": -0.27}}, "structure": {"cell": {"a": 3.848, "c": 9.235}, "sites": [["Tm", "1a", 0, 0, 0], ["Bi", "2h", 0.5, 0.5, 0.2661], ["O", "4i", 0, 0.5, 0.1452], ["Br", "1b", 0, 0, 0.5]], "relaxed_in": "r²SCAN", "starting_structure": "a measured one from the Crystallography Open Database", "slab": {"atoms": 48, "thickness_A": 27.7, "surface_cell": {"a": 5.44, "b": 5.44, "gamma": 90.0}}}, "ground_state": {"method": "r²SCAN", "program": "our DFT code", "energy_above_hull_meV_per_atom": 0, "magnetic_order_without_4f_moments": "none"}, "notes_on_the_results": {"notes": ["The values leave out spin–orbit coupling, which takes the crystal's gap from 1.88 to 1.70 eV, and can move both band edges.", "The remaining notes are on the crystal's structure and ground state.", "The ground state's band edges weren't searched for again with spin–orbit coupling, so its gap with that may be too wide."]}, "run_times": {"this_property": ["The learned potential PET-OMat, first guess at the structure, which DFT may not use (8 atoms): 11 s on 4 vCPUs (AMD EPYC).", "The learned potential PET-OMat, screening and relaxations of candidate slabs, 2 runs (at most 128 atoms): 51 s (1 face) and 5.2 min (14 faces) on 16 vCPUs (AMD EPYC).", "Our DFT code, r²SCAN relaxation in a fixed cell, 4 runs (cell with vacuum): from 12 s (32 atoms, 9 k-points, 5 steps) to 41 s (48 atoms, 10 k-points, 7 steps) on 16 vCPUs (AMD EPYC), summing to 95 s.", "Our DFT code, r²SCAN single point, 6 runs: from 10 s (16 atoms, 48 k-points) to 53 s (32 atoms, 12 k-points, cell with vacuum) on 4 vCPUs (AMD EPYC), summing to 2.4 min.", "Our DFT code, r²SCAN single point, 2 runs (48 atoms, cell with vacuum): 18 s (16 k-points) and 18 s (12 k-points) on 16 vCPUs (AMD EPYC).", "Our DFT code, r²SCAN single point with band energies, 2 runs (48 atoms, cell with vacuum): 34 s (16 k-points, bands at 17 k-points) and 38 s (12 k-points, bands at 21 k-points) on 16 vCPUs (AMD EPYC).", "Our DFT code, r²SCAN single point with band energies, 2 runs (8 atoms, bands at 1 k-point): 6 s (72 k-points) and 6 s (64 k-points) on 4 vCPUs (AMD EPYC).", "Our DFT code, HSE06 single point with band energies (8 atoms, 72 k-points, bands at 3 k-points): 44 s on 16 vCPUs (AMD EPYC).", "Our DFT code, HSE06 single point, 2 runs (32 atoms, cell with vacuum): 2.8 min (9 k-points) and 4.7 min (4 k-points) on 16 vCPUs (AMD EPYC).", "Together these used 4.9 vCPU-hours.", "These runs were for 2 cuts of its faces together."]}}